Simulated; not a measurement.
{"formula": "AgGaSnS4", "space_group": "I-4", "property": "electronic permittivity and Born charges", "method": {"name": "HSE06 perturbation theory, with the ions held, on the structure from r²SCAN+rVV10", "program": "dft", "known_error": "In our tests of HSE06 on 19 crystals without moments, the electronic permittivity was typically 2% from the measured one, and at worst 35% too low."}, "notes": ["The indices and the reflectance, at normal incidence, hold well below the gap and above the vibrations, and the polarisability is by Clausius and Mossotti's relation. A single permittivity is a mean over directions, and the single index and the reflectance follow from the mean electronic permittivity. The principal indices are listed lowest first, and the birefringence is their spread.", "Tensors have x along a and y in the plane of a and b, and a Born tensor is that of the atom at its site's listed position, with a row for each direction of the field.", "The structure's stability wasn't tested in HSE06.", "The values leave out spin–orbit coupling.", "The remaining notes are on the crystal's structure and ground state.", "r²SCAN+rVV10 puts Cu's and Ag's filled d levels too high, so such a compound's gap is typically 0.6 to 1.1 eV too narrow, and can close."], "structure": {"cell": {"a": 5.702, "c": 10.171}, "sites": [["Ag", "2a", 0, 0, 0], ["Ga", "2c", 0, 0.5, 0.25], ["Sn", "2b", 0, 0, 0.5], ["S", "8g", 0.2381, 0.2434, 0.3591]], "relaxed_in": "r²SCAN+rVV10", "starting_structure": "a calculated one, made by putting other elements into a structure from the Materials Project or the Crystallography Open Database and relaxing it with the learned potential PET-OMat"}, "values": {"electronic_permittivity": 5.67, "refractive_index": 2.38, "principal_refractive_indices": [2.376, 2.383, 2.383], "birefringence": 0.007, "reflectance_below_the_gap": 0.167, "electronic_polarisability_Å3_per_formula_unit": 24.0, "electronic_permittivity_tensor": [[5.68, 0, 0], [0, 5.68, 0], [0, 0, 5.64]], "born_charges_e": [{"site": "Ag", "mean": 1.02, "tensor": [[1.11, 0.04, 0], [-0.04, 1.11, 0], [0, 0, 0.82]]}, {"site": "Ga", "mean": 2.72, "tensor": [[2.59, 0.59, 0], [-0.59, 2.59, 0], [0, 0, 2.98]]}, {"site": "Sn", "mean": 3.22, "tensor": [[3.19, -0.63, 0], [0.63, 3.19, 0], [0, 0, 3.28]]}, {"site": "S", "mean": -1.74, "tensor": [[-1.43, -0.15, -0.11], [-0.15, -2.02, 0.72], [-0.32, 0.7, -1.77]]}]}, "ground_state": {"method": "r²SCAN+rVV10", "program": "dft", "energy_above_hull_meV_per_atom": 37, "magnetic_order": "none"}, "run_times": {"this_property": ["HSE06 single point (7 atoms, 3×3×3 k-mesh): 12 s on 16 vCPUs (Intel Xeon).", "HSE06 DFPT permittivity and Born charges with their ground state (7 atoms, 3×3×3 k-mesh, further k-points of its own for the field's response): 67 s on 16 vCPUs (Intel Xeon).", "Together these used 21 vCPU-minutes."]}}